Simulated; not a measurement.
{"formula": "RbNaLiBi", "space_group": "R3m", "property": "effective masses", "method": {"name": "r²SCAN+rVV10 without spin–orbit coupling or phonons, as the bare bands' conductivity masses, averaged over each edge's carriers at 300 K", "program": "The DFT code and BoltzTraP2 26.3.1", "known_error": "Our tests don't cover masses that fail their checks, or that are from a gap under 0.1 eV."}, "notes": ["The remaining notes are on the crystal's structure and ground state.", "Without spin–orbit coupling, the gap in r²SCAN+rVV10 of a compound of Pb, Bi or Po can be far wider than the real one, as it is in PbTe and Bi₂Te₃."], "caution": "Some of these results are doubtful; see the notes after them.", "structure": {"cell": {"a": 5.139, "c": 19.258}, "sites": [["Rb", "3a", 0, 0, 0], ["Na", "3a", 0, 0, 0.1849], ["Li", "3a", 0, 0, 0.4663], ["Bi", "3a", 0, 0, 0.7968]], "relaxed_in": "r²SCAN+rVV10", "starting_structure": "a calculated one from the Alexandria database"}, "values": {"electron_mass_mₑ": null, "hole_mass_mₑ": null}, "ground_state": {"method": "r²SCAN+rVV10", "program": "dft", "energy_above_hull_meV_per_atom": 56, "magnetic_order": "none"}, "notes_on_the_results": {"notes": ["Carrier masses, by BoltzTraP2 on the DFT code's bands in r²SCAN+rVV10 without spin–orbit coupling, whose gap is 0.09 eV. They are averaged over the carriers in all of a band edge's valleys at 300 K, with one relaxation time. Below, k is in the reciprocal axes of the conventional cell. The figures in these notes are only a guide, and aren't given as values.", "Electrons, whose edge lies at Γ: 0.073 mₑ in the ab plane and 0.16 along c, with a harmonic mean of 0.089. Their density-of-states mass, with all bands and valleys, is 0.077 mₑ. At the edge's own wavevector, the next band lies 3.28 eV higher. Among the states within 0.1 eV of the edge, that vertical distance falls to about 3.18 eV.", "Holes, whose edge lies at the zone-boundary point k = (0, 0, 1.5): 0.52 mₑ in the ab plane and 20.1 along c, with a harmonic mean of 0.77. Their density-of-states mass, with all bands and valleys, is 2.33 mₑ. Two bands meet at the edge, to within 5 meV.", "With a gap under 0.1 eV the masses are unsure, since a slight error in the levels could close it, or change a light mass greatly."]}, "run_times": {"this_property": ["r²SCAN+rVV10 single point with band energies, 3 runs (4 atoms, 320 k-points): from 12 s (bands at 49 k-points) to 23 s (bands at 176 k-points) on 4 vCPUs (Intel Xeon), summing to 55 s.", "r²SCAN+rVV10 single point with band energies, 3 runs (4 atoms, 320 k-points): from 10 s (bands at 248 k-points) to 14 s (bands at 320 k-points) on 16 vCPUs (Intel Xeon), summing to 38 s.", "BoltzTraP2, band interpolation and Boltzmann transport (4 atoms, 3 bands, 603 irreducible k-points): 31 s on 4 vCPUs (AMD EPYC).", "Together these used 16 vCPU-minutes."]}}